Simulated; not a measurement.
{"property": "formation energy and charge levels of a defect in a 2D semiconductor or insulator", "host": "monolayer MoS₂ (2H) under 2% biaxial tension", "formula": "MoS2", "defect": "Ti on a site of Mo", "symbol": "Ti_Mo", "series": ["Atoms on a site of Mo, in monolayer MoS₂ under 2% biaxial tension, with what is put in changing", "Ti_Mo in monolayer MoS₂, with the biaxial strain changing"], "method": "Plane-wave PAW DFT in our DFT code, on a free-standing monolayer that repeats only in its plane, with no symmetry and no vibrations. r²SCAN+rVV10 made 57 rough relaxations in a cell of 48 sites at one k-point, from different sites, remade bonds, random moves and net spins, and from the lowest neutral shapes among 120 relaxations in a learned potential. The search had no starts from the learned potential PET-MAD. In 3,051 other cases its starts gave a neutral form over 0.1 eV (4% of a typical gap) below the other first starts' in 1.0%, and such a form of another defect in 2.4%. That test covered only neutral states. r²SCAN+rVV10 relaxed the lowest few at each charge in the main cell of 108 sites at Γ, and HSE06, which has no dispersion here, relaxed the lowest few of those, and each charge's shape at the next. r²SCAN+rVV10 also tried HSE06's lowest. rev-vdW-DF2 relaxed only r²SCAN+rVV10's lowest, or failing that HSE06's. Each of these three functionals has its own lattice, which is strained and held. Forces were brought under 0.025 eV/Å. The charges from −2 to +2 were tried. The screened hybrid is a single point on HSE06's structure. It is r²SCAN with a share of exact exchange that follows the sheet's calculated screening, from 6% at short range to 100% at long range. Spin–orbit coupling is only in the values that name it, which are single points with any moment along the normal. Each listed charge's lowest state in the main cell was tested by our DFT code's search for lower electronic states. A charged cell is corrected to a lone defect by our own form of the dielectric-slab correction (after Komsa and others, Phys. Rev. X 4, 031044), with r²SCAN+rVV10's static polarisabilities and the far atoms' potentials.", "lab_check_and_known_error": "This kind missed its lab check for levels, sites and ionisation energies, and passed it for the type of doping. The levels were measured by tunnelling in Mo and W dichalcogenides on substrates, while these sheets are free, and are themselves uncertain by 0.1 to 0.35 eV. With spin–orbit shifts added, HSE06's one-electron levels missed 21 measured depths by 0.30 eV on average (14% of the gap, against a mark of 10%), mostly by being shallower, and ordered 87% of clearly different pairs rightly. Its charge transition levels missed 12 by 0.29 eV (15%), the screened hybrid's by 0.27 (14%), and both ordered only 55% rightly. HSE06 had the measured type of doping in 24 of 26 cases, and the site, shape or spin in 10 of 14, some of them measured on thicker crystals, and two hosts' ionisation energies missed by 3% on average. Before doubtful measurements were set aside those were 25 of 29, 10 of 15 and, for three hosts, 6%. No formation energy was checked against a measurement. In r²SCAN+rVV10, and mostly in Mo and W dichalcogenides, a cell about twice as large moved formation energies and levels by 0.02 eV on average (under 1% of the mean energy or gap), though a shallow carrier's can move by 0.2. In that functional VASP repeated 49 formation energies to 0.02 eV on average (0.7% of their mean size), and 99 levels to under 0.01 eV (0.3% of the gap). In 59 cases from across this kind, a search with three times the starts found an HSE06 state that was over 0.1 eV lower (4% of a typical gap) at 10 of 195 charges, by up to 0.85 eV, though at none in a Mo or W dichalcogenide.", "definitions": "A defect counts as named while its guests stay near their sites and no other atom leaves its own by most of a bond. Other defects of the same atoms, such as swaps, weren't searched in full. Charge transition levels are thermodynamic, between the lowest shapes and spins found at each charge, and include the weakly screened energy of charging a sheet in vacuum. Of the band gaps, only the screened hybrid's and G₀W₀'s have that energy too, so a level just beyond another method's edge (a negative depth) can be inside a free sheet's gap. The screened hybrid's depths can be a few tenths of an eV too large, as its gap is mostly wider than G₀W₀'s and lacks spin–orbit coupling. A substrate or a dielectric would narrow the gap, and make donors and acceptors shallower. A carrier spreads over the cell if its mean weight on the outer half of the atoms is over 60% of that on all. A charge that is only such a carrier isn't counted, and a method that doesn't hold a charge has no value for its levels. A defect that is positive at mid-gap acts as a donor, and one that is negative as an acceptor, while a neutral one may still be a deep trap. There two charges are given where a level lies within 0.1 eV, and a neutral defect's spread carrier counts as given up. The screening length is 2π times the in-plane polarisability. One-electron levels are Kohn–Sham eigenvalues above that method's valence band, aligned by the far atoms with no charge correction. They're among the ten bands on either side of the last filled one, less those that spread over the cell. Without spin or spin–orbit coupling each holds two electrons. HSE06's solid reservoirs have r²SCAN+rVV10's cells, which are scaled to its own minimum unless they hold layers, chains or molecules. In a limit that is rich in one of the host's elements, the monolayer sets the other's, and no further compound is considered. A method in which the monolayer is unstable against its elements has no such limits. Heights count from the bent sheet, and nearest atoms are in Å from the defect's middle, with z along the normal. Moments are Hirshfeld's. A small v is a vacancy.", "notes": ["Ti_Mo(+1) has opposed moments in HSE06, which favours them, so it may be a broken-symmetry stand-in for the true spin state.", "Ti_Mo(0) has opposed moments in HSE06, which favours them, so it may be a broken-symmetry stand-in for the true spin state. Its largest moment is 0.3 μB there, and 0.0 in r²SCAN+rVV10.", "At the charge +2, HSE06 didn't hold a further hole at the defect.", "At the charge +1, r²SCAN+rVV10's lowest state spreads a carrier over the cell, and the one that would count has an excited spin, higher than HSE06's, so that method's values and those of the runs that start from it are left out.", "In the screened hybrid the charge +1 is stable over less than 0.15 eV, which is within the method's error.", "In HSE06 the charge -2 is stable over less than 0.15 eV, which is within the method's error."], "host_values": {"lattice_constants_Å": {"HSE06": [3.213], "r²SCAN+rVV10": [3.236], "rev-vdW-DF2": [3.233]}, "bonds_in_HSE06_Å": {"Mo–S": [2.4]}, "band_gap_eV": {"HSE06": 1.75, "screened hybrid": 2.24, "r²SCAN+rVV10": 1.29, "rev-vdW-DF2": 1.31, "r²SCAN+rVV10 with spin–orbit coupling": 1.29}, "valence_band_from_the_vacuum_eV": {"HSE06": -6.28, "screened hybrid": -6.51, "r²SCAN+rVV10": -6.02, "rev-vdW-DF2": -6.06, "r²SCAN+rVV10 with spin–orbit coupling": -6.01}, "static_screening_length_in_r²SCAN+rVV10_Å": 43.9, "formation_energy_eV_per_formula_unit": {"HSE06": -2.88, "r²SCAN+rVV10": -2.74, "rev-vdW-DF2": -2.64}}, "formation_energy_when_neutral_eV": {"from hcp Ti and bcc Mo": {"HSE06": -0.35, "r²SCAN+rVV10": -0.6, "rev-vdW-DF2": -0.41}, "on the two limits": "They are lower bounds, since a guest's own compounds with the host's elements may form first, which can raise them by several eV.", "Mo-rich, with Ti from hcp Ti": {"HSE06": -0.35, "r²SCAN+rVV10": -0.6, "rev-vdW-DF2": -0.41}, "S-rich, with Ti from hcp Ti": {"HSE06": -3.23, "r²SCAN+rVV10": -3.33, "rev-vdW-DF2": -3.05}}, "charge_with_the_Fermi_level_at_mid_gap": {"HSE06": "0 or -1", "screened hybrid": "-1"}, "charges_stable_within_the_gap": {"HSE06": [0, -1, -2], "screened hybrid": [1, 0, -1, -2]}, "charge_transition_levels": [{"transition": "(+1/0)", "from_the_vacuum_eV": {"HSE06": -6.44, "screened hybrid": -6.44}, "above_the_valence_band_eV": {"HSE06": -0.16, "screened hybrid": 0.07}, "below_the_conduction_band_eV": {"HSE06": 1.92, "screened hybrid": 2.17}}, {"transition": "(0/-1)", "from_the_vacuum_eV": {"HSE06": -5.49, "screened hybrid": -5.49, "r²SCAN+rVV10": -5.42, "rev-vdW-DF2": -5.45, "r²SCAN+rVV10 with spin–orbit coupling": -5.42}, "above_the_valence_band_eV": {"HSE06": 0.78, "screened hybrid": 1.02, "r²SCAN+rVV10": 0.59, "rev-vdW-DF2": 0.61, "r²SCAN+rVV10 with spin–orbit coupling": 0.59}, "below_the_conduction_band_eV": {"HSE06": 0.97, "screened hybrid": 1.22, "r²SCAN+rVV10": 0.7, "rev-vdW-DF2": 0.7, "r²SCAN+rVV10 with spin–orbit coupling": 0.7}}, {"transition": "(-1/-2)", "from_the_vacuum_eV": {"HSE06": -4.53, "screened hybrid": -4.5, "r²SCAN+rVV10": -4.46, "rev-vdW-DF2": -4.5, "r²SCAN+rVV10 with spin–orbit coupling": -4.45}, "above_the_valence_band_eV": {"HSE06": 1.75, "screened hybrid": 2.0, "r²SCAN+rVV10": 1.56, "rev-vdW-DF2": 1.55, "r²SCAN+rVV10 with spin–orbit coupling": 1.56}, "below_the_conduction_band_eV": {"HSE06": 0.0, "screened hybrid": 0.23, "r²SCAN+rVV10": -0.27, "rev-vdW-DF2": -0.24, "r²SCAN+rVV10 with spin–orbit coupling": -0.27}}], "agreement_of_the_methods": "HSE06, r²SCAN+rVV10 and rev-vdW-DF2 agree on the sign of the formation energy from the elements, and span 0.25 eV, or 42% of the largest. HSE06 and screened hybrid agree on its charge at mid-gap, though a level lies close to there. From the vacuum, the 2 functionals' (+1/0) levels span 0.00 eV, or 0% of HSE06's gap. From the vacuum, the 4 functionals' (0/-1) levels span 0.07 eV, or 4% of HSE06's gap. From the vacuum, the 4 functionals' (-1/-2) levels span 0.07 eV, or 4% of HSE06's gap.", "states": [{"charge": 1, "method": "HSE06", "net_spin_μB": 1, "structure": "One Ti lies on a site of Mo, with 6 S at 2.43 Å and 6 Mo at 3.27 (×5) and 3.29 Å.", "largest_moments_μB": ["Mo 0.37", "Mo 0.37", "Mo -0.32", "Mo -0.32", "Mo 0.32", "Mo 0.32", "Ti 0.14"], "Bader_charges_e": ["Ti +1.77"], "one_electron_levels_in_the_gap_eV": {"HSE06": ["0.55: up, empty, 54% on Mo, 33% on S, 13% on Ti", "1.59: up, empty, 80% on Mo, 20% on S", "0.40: down, empty, 61% on Mo, 29% on S, 11% on Ti", "0.73: down, empty, 52% on Mo, 34% on S, 14% on Ti"]}, "charge_correction_eV": 0.71, "nearest_atoms": ["Ti 0.00 0.00 0.00", "S 0.00 1.90 1.50", "S 0.00 1.90 -1.51", "S -1.65 -0.95 1.51", "S -1.65 -0.95 -1.51", "S 1.65 -0.95 -1.51", "S 1.65 -0.95 1.51", "Mo -1.66 -2.82 0.00", "Mo 1.65 -2.82 0.00", "Mo 3.27 -0.04 0.00", "Mo -3.27 -0.04 0.00", "Mo 1.62 2.86 0.00", "Mo -1.62 2.86 0.00"], "next_states_found": [{"higher_by_eV": {"HSE06": 0.08}, "net_spin_μB": 3, "structure": "One Ti lies on a site of Mo, with 6 S at 2.43 Å and 6 Mo at 3.28 Å."}]}, {"charge": 0, "method": "HSE06", "net_spin_μB": 0, "structure": "One Ti lies on a site of Mo, with 6 S at 2.42 (×4) and 2.44 (×2) Å and 6 Mo at 3.23 (×2), 3.27 (×2) and 3.29 (×2) Å.", "largest_moments_μB": ["Mo -0.34", "Mo 0.34", "Mo -0.24", "Mo 0.24", "Mo 0.10", "Mo -0.10"], "Bader_charges_e": ["Ti +1.75"], "one_electron_levels_in_the_gap_eV": {"HSE06": ["0.71: up, empty, 53% on Mo, 34% on S, 13% on Ti", "0.70: down, empty, 53% on Mo, 34% on S, 13% on Ti"], "r²SCAN+rVV10 with spin–orbit coupling": ["0.25 (×2): empty"]}, "nearest_atoms": ["Ti 0.00 0.00 0.00", "S -1.67 -0.96 1.50", "S -0.02 1.89 1.51", "S -1.67 -0.96 -1.50", "S -0.02 1.89 -1.51", "S 1.63 -0.97 1.51", "S 1.63 -0.97 -1.51", "Mo 3.23 -0.01 0.00", "Mo 1.60 2.80 0.00", "Mo 1.64 -2.83 0.00", "Mo -1.63 2.83 0.00", "Mo -1.68 -2.83 0.00", "Mo -3.29 -0.04 0.00"], "next_states_found": [{"higher_by_eV": {"HSE06": 0.08}, "net_spin_μB": 2, "structure": "One Ti lies on a site of Mo, with 6 S at 2.42 (×4) and 2.44 (×2) Å and 6 Mo at 3.21 (×2), 3.27 (×2) and 3.31 (×2) Å."}]}, {"charge": -1, "method": "HSE06", "net_spin_μB": 1, "structure": "One Ti lies on a site of Mo, with 6 S at 2.43 Å and 6 Mo at 3.25 Å.", "largest_moments_μB": ["Mo 0.14", "Mo 0.14", "Mo 0.12", "Mo 0.12", "Ti 0.12", "Mo 0.10", "Mo 0.10"], "Bader_charges_e": ["Ti +1.73"], "one_electron_levels_in_the_gap_eV": {"HSE06": ["0.24: up, filled, 52% on Mo, 37% on S, 11% on Ti", "0.15 (×2): down, filled, 62% on Mo, 29% on S, 10% on Ti", "0.87: down, empty, 53% on Mo, 36% on S, 11% on Ti"], "r²SCAN+rVV10 with spin–orbit coupling": ["0.01: filled", "0.09: filled", "0.23: filled", "0.50: empty"]}, "charge_correction_eV": 0.74, "nearest_atoms": ["Ti 0.00 0.00 0.00", "S 1.64 -0.95 1.51", "S 1.64 -0.95 -1.51", "S 0.00 1.90 -1.51", "S -1.65 -0.95 -1.51", "S -1.65 -0.95 1.51", "S 0.00 1.90 1.51", "Mo 3.25 -0.01 0.00", "Mo 1.63 -2.81 0.00", "Mo 1.61 2.82 0.00", "Mo -1.64 -2.81 0.00", "Mo -1.62 2.83 0.00", "Mo -3.26 -0.01 0.00"]}, {"charge": -2, "method": "HSE06", "net_spin_μB": 0, "structure": "One Ti lies on a site of Mo, with 6 S at 2.41 Å and 6 Mo at 3.24 Å.", "Bader_charges_e": ["Ti +1.73"], "one_electron_levels_in_the_gap_eV": {"HSE06": ["0.18 (×2): filled, 62% on Mo, 30% on S, 9% on Ti", "0.52: filled, 52% on Mo, 36% on S, 12% on Ti"], "r²SCAN+rVV10 with spin–orbit coupling": ["0.10 (×2): filled", "0.18 (×2): filled", "0.50 (×2): filled"]}, "charge_correction_eV": 2.97, "nearest_atoms": ["Ti 0.00 0.00 0.00", "S 1.62 -0.94 1.52", "S 0.00 1.87 1.52", "S 0.00 1.87 -1.52", "S 1.62 -0.94 -1.52", "S -1.62 -0.94 1.52", "S -1.62 -0.94 -1.52", "Mo 1.62 -2.81 0.00", "Mo -1.62 2.81 0.00", "Mo 3.24 0.00 0.00", "Mo 1.62 2.81 0.00", "Mo -3.24 0.00 0.00", "Mo -1.62 -2.81 0.00"]}], "run_times": ["r²SCAN+rVV10 single point in our DFT code (48 atoms): 21 s on 4 vCPUs (Intel Xeon).", "r²SCAN+rVV10 rough relaxations of the search, up to eight in turn, in our DFT code, 15 runs (48 atoms): 47 to 1,140 s each on 4 vCPUs (AMD EPYC, AMD EPYC 9755, Intel Xeon).", "relaxations with a learned potential, and not DFT (48 atoms): 7 s on one shared H100.", "r²SCAN+rVV10 single point in our DFT code, 6 runs (108 atoms): 36 to 196 s each on 16 vCPUs (AMD EPYC 9755, Intel Xeon, Intel Xeon 6975P-C).", "r²SCAN+rVV10 relaxation in our DFT code, 7 runs (108 atoms): 75 to 294 s each on 16 vCPUs (AMD EPYC 9755).", "HSE06 single point in our DFT code (108 atoms): 9 s on one H200.", "HSE06 relaxation in our DFT code, 8 runs (108 atoms): 11 to 21 s each on one H100.", "HSE06 search for a lower electronic state in our DFT code, 5 runs (108 atoms): 37 to 117 s each on one H100.", "r²SCAN+rVV10 search for a lower electronic state in our DFT code, 4 runs (108 atoms): 292 to 601 s each on 16 vCPUs (AMD EPYC 9755, Intel Xeon 6975P-C).", "screened hybrid single point in our DFT code (108 atoms): 485 s on 16 vCPUs (AMD EPYC).", "screened hybrid single point with a search for a lower electronic state in our DFT code, 4 runs (108 atoms): 41 to 101 s each on one H100.", "rev-vdW-DF2 single point in our DFT code (108 atoms): 69 s on 16 vCPUs (Intel Xeon).", "rev-vdW-DF2 relaxation with a search for a lower electronic state in our DFT code, 4 runs (108 atoms): 89 to 272 s each on 16 vCPUs (AMD EPYC 9755).", "r²SCAN+rVV10 spin–orbit single point in our DFT code (108 atoms): 188 s on 32 vCPUs (Intel Xeon).", "r²SCAN+rVV10 spin–orbit single point with a search for a lower electronic state in our DFT code, 4 runs (108 atoms): 18 to 89 s each on one H100."]}